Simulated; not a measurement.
{"formula": "Gd2Ti2O7", "space_group": "Fd-3m", "property": "altermagnetism and spin splitting", "method": {"name": "r²SCAN", "program": "dft", "known_error": "Its classing of a given order agreed with a second analysis for all 137 antiferromagnets in our tests, and r²SCAN overstated the largest splitting by 40% in the one metal that we set against photoemission (Yang et al., arXiv:2405.12575)."}, "notes": ["These values belong to the calculated collinear order, which may well not be the real one, and another order would have others.", "A mean splitting is over a k-mesh with points where symmetry allows no splitting, which in our tests made it typically 5% too low, and can hide most of a small one.", "The remaining notes are on the crystal's structure and ground state.", "In a wide-gap oxide of Ti, V, Nb, Ta, Mo or W, the gap in r²SCAN is typically 0 to 15% below the measured edge of absorption, by our tests.", "r²SCAN can choose the wrong magnetic order, or give one to a crystal that really has none."], "caution": "The crystal's structure or ground state is in some doubt; see the notes after the results.", "values": {"is_altermagnet": true, "largest_spin_moment_within_a_sphere_μB": 6.82, "wave_type": "d", "mean_splitting_in_the_top_1_eV_of_filled_states_eV": 0.027, "mean_splitting_in_the_bottom_1_eV_of_empty_states_eV": 0.007, "largest_splitting_in_those_filled_states_eV": 0.172, "is_clearly_below_other_sorts_of_order": false, "best_other_order_less_best_altermagnet_meV_per_magnetic_atom": null}, "measured": ["Measured: ordered moment 6.7 μB (for Gd, give or take 0.1, the largest, on the ordered three quarters of sites, at 0.03 K, by neutron diffraction, on a powder).", "Measured: ordered moment 7 μB (pyrochlore, polycrystal, for Gd, 0.8 K, on the ordered three quarters of Gd spins, intermediate phase, 160Gd-enriched, polarised neutron diffraction).", "Measured: ordered moment 1.9 μB (pyrochlore, for Gd, 0.25 K, less ordered Gd sublattice (1/4 of sites), 4-k model, neutron diffraction)."], "structure": {"origin_choice": 2, "cell": {"a": 10.178}, "sites": [["Gd", "16c", 0, 0, 0], ["Ti", "16d", 0.5, 0.5, 0.5], ["O", "8a", 0.125, 0.125, 0.125], ["O", "48f", 0.4225, 0.125, 0.125]], "relaxed_in": "r²SCAN", "starting_structure": "a calculated one from the Materials Project"}, "ground_state": {"method": "r²SCAN", "program": "dft", "energy_above_hull_meV_per_atom": 0, "magnetic_order": "antiferromagnetic"}, "notes_on_the_results": {"notes": ["In the calculated order, spins are opposed in 2/3 of the Gd–Gd pairs at 3.60 Å. The real crystal's pattern can be another.", "It is an altermagnet, of d-wave type. No translation or inversion takes one spin's atoms to the other's, but a fourfold screw rotation does. So the two spins' bands are split, with a sign that changes across two surfaces through Γ. Of the orders that were searched, the best that isn't an altermagnet came out no higher than it. That compares the best order of each sort on the structure and k-points of the search's rougher runs, and so leaves out what each gains by relaxing.", "The splittings leave out spin–orbit coupling, and are between each band and the same band of the other spin at its k-point. The largest splitting found in the top 1 eV of the filled states is 0.17 eV, between −0.27 and −0.10 eV from the valence top, at a point near k = (0.67, 0.67, 0). Bands are paired in order of energy, which understates a splitting where they cross. Here k is in the reciprocal axes of the conventional cell.", "The remaining notes are on the crystal's structure and ground state.", "Learned potentials relaxed some other structures of this formula and put them higher, and DFT didn't calculate them, so one may still be lower."]}}